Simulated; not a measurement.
{"formula": "C10H15NO", "space_group": "P2_1", "property": "refractive index and optical absorption", "method": {"name": "r²SCAN+rVV10 by independent particles, moved to HSE06's gap, without excitons, local fields, phonons or spin–orbit coupling", "program": "dft", "known_error": "In our tests on three crystals of molecules or rare-gas atoms the refractive index was 6 to 9% too high, partly because their relaxed cells are denser than the measured ones."}, "notes": ["Local fields, which are strong in a molecule or a molecular ion, would lower the index most along its bonds, and can halve the birefringence, though they hardly changed a carbonate's.", "The onsets rest on HSE06's gap, which is too narrow in such crystals, and leave out excitons, which lower a real edge and so take back much of that error, or reverse it. In our two tests, that gap lay 0.3 and 0.4 eV above the measured edge of absorption.", "Coordinates of k are in the reciprocal axes of the conventional cell.", "The remaining notes are on the crystal's structure and ground state.", "In a crystal of molecules, the gap in r²SCAN+rVV10 was typically 35 to 45% narrower than by G₀W₀ in our tests."], "caution": "The crystal's structure or ground state is in some doubt; see the notes after the results.", "values": {"refractive_index_at_long_wavelengths": 1.64, "electronic_permittivity": 2.7, "refractive_index_at_589_nm": 1.66, "refractive_index_at_589_nm_by_polarisation": {"at 9° from a": 1.62, "along b": 1.62, "nearly perpendicular to the ab plane": 1.75}, "birefringence_at_long_wavelengths": 0.119, "birefringence_at_589_nm": 0.129, "abbe_number": 54, "onset_of_direct_absorption_at_1_per_μm_eV": 6.03, "onset_above_band_gap_eV": 0.19, "onset_of_direct_absorption_at_10_per_μm_eV": 6.25, "direct_absorption_at_589_nm_per_μm": 0, "efficiency_of_an_ideal_solar_cell_0.5_μm_thick_by_direct_absorption_percent": 0.0}, "structure": {"cell": {"a": 6.5, "b": 7.009, "c": 9.467, "beta": 94.16}, "sites": [["C", "2a", 0.0502, 0, 0.3054], ["C", "2a", 0.0429, 0.4179, 0.8346], ["C", "2a", 0.1249, 0.5965, 0.6189], ["C", "2a", 0.1584, 0.5808, 0.9168], ["C", "2a", 0.1974, 0.261, 0.8056], ["C", "2a", 0.2235, 0.5277, 0.0612], ["C", "2a", 0.2782, 0.4824, 0.1812], ["C", "2a", 0.3345, 0.236, 0.5669], ["C", "2a", 0.3446, 0.6389, 0.8297], ["C", "2a", 0.3567, 0.3416, 0.7067], ["H", "2a", 0.0797, 0.8631, 0.1041], ["H", "2a", 0.0517, 0.7018, 0.9193], ["H", "2a", 0.1234, 0.8857, 0.3697], ["H", "2a", 0.1113, 0.7522, 0.6211], ["H", "2a", 0.1714, 0.1027, 0.2855], ["H", "2a", 0.1241, 0.5551, 0.5076], ["H", "2a", 0.1148, 0.1397, 0.7556], ["H", "2a", 0.1739, 0.248, 0.5234], ["H", "2a", 0.274, 0.2093, 0.905], ["H", "2a", 0.3309, 0.4395, 0.2867], ["H", "2a", 0.35, 0.7938, 0.8178], ["H", "2a", 0.3632, 0.0845, 0.5886], ["H", "2a", 0.4902, 0.5936, 0.8845], ["H", "2a", 0.5141, 0.3218, 0.7534], ["H", "2a", 0.4761, 0.6941, 0.5844], ["O", "2a", 0.4701, 0.3047, 0.4684], ["N", "2a", 0.3288, 0.5506, 0.689]], "relaxed_in": "r²SCAN+rVV10", "starting_structure": "a measured one from the Crystallography Open Database"}, "ground_state": {"method": "r²SCAN+rVV10", "program": "dft", "energy_above_hull_meV_per_atom": 213, "magnetic_order": "none"}, "notes_on_the_results": {"notes": ["Every transition is moved up by 1.06 eV, which makes the least direct gap 5.87 eV, as in HSE06. The band gap in HSE06 is 5.84 eV, and without phonons nothing is absorbed between the two.", "The transition across r²SCAN+rVV10's least direct gap, at a point near k = (0.25, 0, −0.08), is weak: its Kane energy 2|p|²/m is 0.04 eV, as a mean over polarisations. The first transition at that point whose mean Kane energy is 1 eV or more lies 1.50 eV higher.", "Some polarisation reaches 1 per μm at 5.99 eV, and at 6.15 eV all of them do, a spread of 0.16 eV. The first polarisation lies at 3° from c and the last nearly perpendicular to the bc plane, 86° apart.", "Up to 13 eV, the mean ε₂, smoothed by 0.1 eV, has peaks of 3.2 at 7.7 eV and 3.0 at 12.0 eV.", "The remaining notes are on the crystal's structure and ground state.", "Its volume ends 9% smaller and its cell's a ends 7% shorter than in the measured structure from which it began. The calculation leaves out thermal and zero-point expansion."]}, "run_times": {"this_property": ["HSE06 single point with band energies (54 atoms, 12 k-points, bands at 8 k-points): 27 s on 16 vCPUs (AMD EPYC).", "r²SCAN+rVV10 single point with independent-particle optics (54 atoms, 40 k-points, 182 bands, k·p interpolation between the k-points): 35 s on 16 vCPUs (AMD EPYC).", "r²SCAN+rVV10 single point with independent-particle optics (54 atoms, 40 k-points, 1 k-point for the optics, 82 empty bands): 29 s on 16 vCPUs (AMD EPYC).", "Together these used 24 vCPU-minutes."]}}